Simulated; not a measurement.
{"formula": "Ba3PuZr2O9", "space_group": "P-3m1", "property": "magnetic ground state among collinear orders", "method": {"name": "r²SCAN+U (U = 1 eV on Pu)", "program": "dft", "known_error": "Our tests don't give its error for the magnetic order of a compound of Np or Pu, and it can choose the wrong order, or give one to a crystal that really has none."}, "notes": ["The moments are spins alone, and a site's is that within a sphere whose radius is about 0.4 of its atom's shortest bond.", "The values with spin–orbit coupling rest on a further run, with no atom moved and the spins started along c. All the others leave it out. A small change in an actinide's spin doesn't show that the coupling matters little.", "The moments on plutonium are the spins alone, without the orbital moment, which opposes the spin and is usually as large or larger. The real moments on plutonium, and their order, may be quite different, or they may vanish.", "The nearest spins form triangles, whose three spins can't all be opposed. So a non-collinear order, which this search leaves out, may be lower."], "caution": "Some of these results are doubtful; see the notes after them.", "structure": {"cell": {"a": 6.032, "c": 7.441}, "sites": [["Ba", "1a", 0, 0, 0], ["Ba", "2d", "1/3", "2/3", 0.3252], ["Pu", "1b", 0, 0, 0.5], ["Zr", "2d", "1/3", "2/3", 0.8385], ["O", "3e", 0.5, 0, 0], ["O", "6i", 0.1704, 0.8296, 0.6762]], "relaxed_in": "r²SCAN+U (U = 1 eV on Pu)", "starting_structure": "a calculated one from the Alexandria database"}, "values": {"magnetic_order": "antiferromagnetic", "kind_of_order_is_decided_in_this_method": false, "net_moment_μB_per_formula_unit": 0.0, "site_moments_μB": {"Pu": [3.53, -3.53]}, "with_spin_orbit": {"sizes_of_spin_moments_μB": {"Pu": 3.36}}, "without_it_on_the_same_k_points": {"sizes_of_spin_moments_μB": {"Pu": 3.53}}, "list_of_orders": [{"order": "the ground state's order (spins opposed in 2/3 of the Pu–Pu pairs at 6.03 Å and none at 7.44 Å)", "energy_meV_per_magnetic_atom": -0.6}, {"order": "spins opposed in 2/3 of the Pu–Pu pairs at 6.03 Å and all at 7.44 Å", "energy_meV_per_magnetic_atom": -0.3}, {"order": "spins opposed in none of the Pu–Pu pairs at 6.03 Å and all at 7.44 Å", "energy_meV_per_magnetic_atom": 0.0}, {"order": "parallel spins", "energy_meV_per_magnetic_atom": 0}]}, "ground_state": {"method": "r²SCAN+U", "program": "dft", "energy_above_hull_meV_per_atom": 18}, "notes_on_the_results": {"notes": ["By their coarse meshes of k-points, the list's energies can be several meV off.", "The lowest orders that were compared lie within 1 meV per magnetic atom of each other, so in this method the crystal would order only below about 10 K, if at all, unless other pairs of spins couple more strongly.", "The magnetic order is undecided, since the lowest states are too close to rank with confidence. One of them has a net moment of 4.0 μB per formula unit, and the values are for another. Spins are opposed in 2/3 of the Pu–Pu pairs at 6.03 Å and in none at 7.44 Å. The spins form alternating (100) layers, 5.2 Å apart. With its spins parallel, the net moment is 4.00 μB per formula unit, which counts the spin outside the spheres too.", "This is the lowest state found from four collinear starts. The list's distances and energies, per Pu, are from rougher runs with fewer k-points, on the structure relaxed from parallel spins. With the full k-points, and relaxed only where that promised a gain, this state lies 0.4 meV per Pu below parallel spins. Relaxing this order promised next to no gain, so its structure is the one to which the parallel start relaxed. The gap depends on the order: in r²SCAN+U and on the same k-points, another state, with a net moment of 4.0 μB per formula unit, has a gap that is 0.08 eV narrower.", "The electrons with a U may settle in several states, and this is the lowest that a search found in this cell."]}}